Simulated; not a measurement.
{"formula": "La2MgAu4Si3", "space_group": "P-4m2", "property": "optical response and colour of a metal", "method": {"name": "r²SCAN", "program": "dft", "known_error": "In our tests on 21 metals, its reflectance near 633 nm missed the measured one by 4 percentage points in the median, but by 19 to 28 in copper, TiN and AuAl₂, and in an earlier test by 38 in VN."}, "notes": ["The spectrum is that of independent particles, without local fields or spin–orbit coupling. The free electrons' damping isn't calculated, but taken as 0.1 eV. The transitions between bands are smeared by 0.1 eV, and their lifetimes, which would smooth peaks and dips, are left out.", "A reflectance is a flat surface's at normal incidence, and the colour is that of its mirror reflection in daylight. They and ε are means over polarisations. The film is free-standing and has that mean ε, and the sunlight is AM1.5G. The sphere is far smaller than the wavelength, and a value for a range is a mean over photon energy. The dip is the lowest clear local minimum from 390 to 750 nm, and its place is only rough.", "r²SCAN puts the filled d bands of Au too high, so any transitions from them begin too low, in a true metal by some tenths of an eV. r²SCAN misplaces the f levels of La, so the transitions from or to them are unreliable.", "The lowest plasmon is taken as the first energy at which ε₁ rises through zero with an ε₂ under 2, or under 5 if that zero is sharp. The strongest peak of energy loss can lie far higher. Over 8 eV ε₁ often grazes zero, so the plasmon can be many eV wide, and another zero could have counted. Its energy hasn't been tested against measurement."], "values": {"unscreened_plasma_energy_of_free_electrons_eV": 4.29, "least_unscreened_plasma_energy_over_polarisations_eV": 3.99, "polarisation_of_plasmon_and_onset": "across c", "lowest_plasmon_eV": 12.91, "interband_onset_eV": null, "reflectance_percent": {"450 nm": 51, "550 nm": 50, "633 nm": 47, "650 nm": 47}, "permittivity_at_633_nm": {"ε1": 5.2, "ε2": 16}, "dip_in_reflectance": {"wavelength_nm": 720, "reflectance_percent": 45}, "interband_ε2": {"0.5 eV": 57, "0.75 eV": 36, "1 eV": 24, "1.25 eV": 17, "1.5 eV": 14, "2 eV": 17, "3 eV": 12, "5 eV": 7.9}, "colour_CIELAB": {"L*": 76, "a*": -1, "b*": -1, "C*": 2}, "sunlight_absorbed_by_an_opaque_piece_percent": 46, "daylight_through_a_10_nm_film_percent": 25, "width_of_hyperbolic_range_eV": 0.0, "absorption_of_a_small_sphere_in_water_um2_per_um3": {"400 to 700 nm": 16, "700 to 1350 nm": 7.7}, "mean_interband_ε2_from_800_to_2500_nm": 27}, "structure": {"cell": {"a": 4.358, "c": 10.67}, "sites": [["La", "2g", 0, 0.5, 0.2627], ["Mg", "1a", 0, 0, 0], ["Au", "1c", 0.5, 0.5, 0.5], ["Au", "1d", 0, 0, 0.5], ["Au", "2g", 0, 0.5, 0.862], ["Si", "1b", 0.5, 0.5, 0], ["Si", "2g", 0, 0.5, 0.6319]], "relaxed_in": "r²SCAN", "starting_structure": "a calculated one from the Alexandria database"}, "ground_state": {"method": "r²SCAN", "program": "dft", "energy_above_hull_meV_per_atom": 38, "magnetic_order": "none"}, "notes_on_the_results": {"notes": ["The free electrons' plasma energy is 4.29 eV (4.4 across c and 4.0 along c). The plasmon is given for light polarised across c, where the crystal conducts best. That polarisation's ε₁ first rises through zero at 1.45 eV, but with an ε₂ of 14 that is too damped to count as a plasmon. The lowest zero that is sharp, or has little loss, is the plasmon at 12.91 eV.", "Up to 8 eV, the mean ε₂ of the transitions between bands has local peaks of 57 at 0.5 eV and 18 at 2.2 eV. For light polarised across c, the ε₂ of the transitions between bands is already over 1 at 0.3 eV, the lowest energy that is looked at, so no onset is given. A clear window, in which it stays under 1 just above the plasmon, is looked for only where the plasmon lies under 5 eV.", "At 633 nm, by axis, ε is 8.2 + 16i across c and −0.86 + 16i along c. Depending on the polarisation, it reflects 45% across c and 51% along c, a contrast of 6 points.", "The absorption of a small sphere of it in water has no strong, clear peak between 0.5 and 5 eV, but rises to 57 μm² per μm³ by 5 eV. The sphere's plasmon needs ε₁ near −3.5 and a small ε₂.", "From 1.45 eV to 2.45 eV, ε₁ is negative for one polarisation and positive for another, and that is the widest of several such stretches. But to count as hyperbolic it has to be larger in size than ε₂ in both, and no such range is 0.05 eV wide. Within that stretch it comes nearest at 1.52 eV, where ε is 1.6 + 13i across c and −2.0 + 18i along c."]}, "run_times": {"this_property": ["r²SCAN single point with independent-particle optics (10 atoms, 294 k-points, 147-point k-mesh for the optics, 145 bands, k·p interpolation between the k-points): 2.9 min on 4 vCPUs (Intel Xeon)."]}}